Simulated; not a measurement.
{"formula": "La4Y5Sc2", "space_group": "C2/m", "property": "plasma frequency and Fermi velocity", "method": {"name": "r²SCAN", "program": "The DFT code and BoltzTraP2 26.3.1", "known_error": "In our tests on 28 metals, its plasma frequencies missed the measured ones by 13% in the median and were mostly too high, most of all in the magnets Fe and FeSn, at 1.7 and 2.6 times the measured."}, "notes": ["BoltzTraP2 interpolated the bands from 1274 irreducible k-points. The sums over the Fermi surface are at 300 K, without spin–orbit coupling. The plasma frequency is Drude's, unscreened. All electrons are taken to have one mean free path λ, which isn't calculated. Correlations that make electrons heavier are left out.", "These are the figures of the magnetic order that is given, and can change much with that order."], "caution": "The crystal's structure or ground state is in some doubt; see the notes after the results.", "structure": {"cell": {"a": 18.935, "b": 5.607, "c": 6.972, "beta": 94.19}, "sites": [["La", "4i", 0.1806, 0, 0.8781], ["La", "4i", 0.4403, 0, 0.3043], ["Y", "2a", 0, 0, 0], ["Y", "4i", 0.2494, 0, 0.3687], ["Y", "4i", 0.3695, 0, 0.8004], ["Sc", "4i", 0.0767, 0, 0.4359]], "relaxed_in": "r²SCAN", "starting_structure": "a calculated one from the Alexandria database"}, "values": {"plasma_frequency_eV": 1.86, "rms_fermi_velocity_1e5_m_per_s": 1.75, "resistivity_times_mean_free_path_1e-16_ohm_m2": 26.9, "lowest_plasma_frequency_eV": 1.52, "highest_plasma_frequency_eV": 2.34, "resistivity_times_mean_free_path_along_best_axis_1e-16_ohm_m2": 17.6, "resistivity_times_mean_free_path_along_worst_axis_1e-16_ohm_m2": 37.8}, "ground_state": {"method": "r²SCAN", "program": "dft", "energy_above_hull_meV_per_atom": 85, "magnetic_order": "antiferromagnetic"}, "notes_on_the_results": {"notes": ["The plasma frequency is 2.34 eV along b, 1.60 at 5° from c and 1.52 at 5° from the normal to the bc plane, with a root mean square of 1.86. On their own k-mesh, these sums have 1.45 states per eV and atom at the Fermi level.", "The resistivity times λ is 17.6 × 10⁻¹⁶ Ω m² along b, 35.3 at 20° from c and 37.8 at 20° from the normal to the bc plane, with a harmonic mean of 26.9.", "The remaining notes are on the crystal's structure and ground state.", "DFT often gives a metal weak moments that the real one lacks, so this one's may not be real."]}, "run_times": {"this_property": ["r²SCAN single point with band energies, 8 runs (11 atoms, 240 k-points, spin-polarised): from 80 s (bands at 65 k-points) to 2.5 min (bands at 637 k-points) on 16 vCPUs (AMD EPYC), summing to 16 min.", "BoltzTraP2, band interpolation and Boltzmann transport, 4 runs (11 atoms): from 6 s (22 bands, 65 irreducible k-points) to 29 s (24 bands, 1,274 irreducible k-points) on 4 vCPUs (Intel Xeon), summing to 50 s.", "Together these used 4.3 vCPU-hours."]}}